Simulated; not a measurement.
{"formula": "Ba4Ir", "space_group": "Cmmm", "property": "Mössbauer parameters", "of": {"nucleus": "193Ir"}, "method": {"name": "r²SCAN+rVV10", "program": "our DFT code", "known_error": "In our tests its isomer shifts missed 7 measured ones by 0.12 mm/s on average, of a range of 2.5, but none was in an alloy."}, "notes": ["The parameters are for atoms at rest. They are calculated with harder PAW data than usual. Velocities are for the γ ray of 73 keV. The splitting has the sign of eQVzz, for the ground level's tabulated quadrupole moment Q of +751 mb (Stone, IAEA, INDC(NDS)-0833, 2021).", "The isomer shift is against Ir metal, from the density at the nucleus by a straight line that is fitted to the measured shifts of 7 sites. So few sites make the known error itself unsure, and five of them are complex ions, which we calculated in salts of our own choice. We have compared this nucleus's splitting with measurement in only one oxide, where they agreed.", "Spin–orbit coupling is left out, which can move the gradients at and beside Ir. In our tests it moved some heavy elements' by next to nothing, and Bi's in Bi₂Se₃ by over half.", "In our repeats, our DFT code's and VASP's largest splittings of this nucleus differed by over a quarter in 8 of 34 crystals."], "structure": {"cell": {"a": 10.147, "b": 10.88, "c": 4.65}, "sites": [["Ba", "4g", 0.3015, 0, 0], ["Ba", "4j", 0, 0.2296, 0.5], ["Ir", "2c", 0.5, 0, 0.5]], "relaxed_in": "r²SCAN+rVV10", "starting_structure": "a calculated one from the Open Quantum Materials Database"}, "values": {"sites": {"Ir": {"isomer_shift_mm_per_s": 3.21}}}, "ground_state": {"method": "r²SCAN+rVV10", "program": "our DFT code", "energy_above_hull_meV_per_atom": 8, "magnetic_order": "none"}, "notes_on_the_results": {"notes": ["By Löwdin's projections, Ir's d orbitals hold 8.31 electrons, and dxy + dx²−y² − (dxz + dyz)/2 − dz² is −0.05, with z along the axis of Vzz. These counts move charge from anions to cations, so they compare only between sites with like neighbours, and to about 0.03 electron. A positive imbalance makes Vzz more positive, but uneven p orbitals, which aren't counted, often outweigh it.", "The remaining notes are on the crystal's structure and ground state.", "The crystal's relaxation began in space group P2/m with 5 atoms in the primitive cell, and ended within 0.03 Å of the higher symmetry of space group Cmmm."]}, "run_times": {"this_property": ["Our DFT code, r²SCAN+rVV10 single point with electric field gradients, 2 runs (5 atoms, 800 eV cutoff): 62 s (784 k-points) and 76 s (1,536 k-points) on 16 vCPUs (AMD EPYC).", "Our DFT code, r²SCAN+rVV10 single point (5 atoms, 336 k-points): 14 s on 16 vCPUs (AMD EPYC).", "Together these used 41 vCPU-minutes."]}}